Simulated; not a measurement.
{"material": "amorphous SiO₂/largely crystalline HfO₂ with an oxide layer of 75% Gd and 25% Th", "family": "dipole layers between amorphous silica and largely crystalline hafnia", "design": {"dopant": "Gd", "codopant": "Th", "share": 25}, "added_cations_1e14_per_cm2": {"Gd": 5.44, "Th": 1.81}, "method": "Learned potentials made this structure. NEP89 quenched the two films, and PET-MAD relaxed them, and then, with every mass set to 25 u, melted the middle of the stack at 5000 K, held it at 3200 K for 4.5 ps, cooled it to 1400 K in 9 ps and then to 100 K, and relaxed it. r²SCAN in VASP at 420 eV (PAW, Γ point, dipole correction) then relaxed it for up to 12 steps, towards 0.12 eV/Å. Atoms tagged 0 stayed where the potentials put them, and those tagged 2 moved as one body. A threshold shift is the vacuum step of a blank, which is the same stack with a layer of HfO₂, less this stack's. The learned potential is poor for open 4f shells, so it melted Y in place of Gd, and only the DFT relaxation tells the two apart. There Gd is trivalent, with its 4f electrons held in the core, so their levels are left out of the gap. Our DFT code has no PAW file of Eu, Gd or Yb with 4f in the core, so VASP calculated these cells. The undoped ones are our DFT code's.", "check_against_measurements": "This method missed its check: for six elements, differences between mean shifts were 0.32 V off, where 0.25 was allowed and predicting no change gives 0.44. That supports a large change's direction, and not its size. The other quantities are unchecked. Measured with Gd alone, in other stacks: about −0.35 V from a cap of unknown dose, though +0.11 V without the gate's silicon overlayer (Caraveo-Frescas et al., Applied Physics Letters, 2012). No measured shift was compared for Th.", "limits": "There is no silicon channel, gate metal or fixed charge, and the layer was put at the interface by hand. The potentials have no explicit long-range electrostatics. PET-MAD's energies favour large dipoles more than r²SCAN's do, so it probably exaggerates differences between layers. The slab's free faces can set its gap. The melt's height is fixed by an assumed volume for each oxide, which the added thickness mostly repeats.", "note": "This is one small glass. Its step scatters from glass to glass by 0.6 to 1.2 V, depending on the layer, so only the mean of many is a prediction. A state's shares are of its weight inside VASP's PAW spheres, and another division would give other shares.", "zero_of_the_shifts": "The blank only adds HfO₂ to HfO₂, which should shift nothing, yet its vacuum step lies 0.26 ± 0.05 V from that of the stack with no layer, for an unknown cause. So the zero of these shifts is unsure by about that much, and those from the blank were mostly more negative than the measured ones.", "threshold_shift_of_all_cells_V": {"mean": -0.355, "standard_error": 0.073, "cells": 128, "mean_from_the_stack_with_no_layer": -0.09}, "r2SCAN": {"vacuum_step_hafnia_less_silica_eV": -2.032, "slab_gap_eV": 3.354, "highest_filled_state_shares": {"Si": 0.01, "O": 0.94, "Hf": 0.0, "Th": 0.0, "Gd": 0.04}, "lowest_empty_state_shares": {"Si": 0.0, "O": 0.14, "Hf": 0.83, "Th": 0.01, "Gd": 0.03}, "threshold_shift_V": -0.06, "largest_force_left_eV_per_angstrom": 0.732, "dopants": {"Gd": {"effective_coordination_number": 5.09, "oxygen_bond_angstrom": 2.263, "share_of_its_oxygens_on_Si": 0.52, "share_of_its_oxygens_on_Hf": 0.36}, "Th": {"effective_coordination_number": 6.14, "oxygen_bond_angstrom": 2.382, "share_of_its_oxygens_on_Si": 0.33, "share_of_its_oxygens_on_Hf": 0.42}}, "Si_O_Si_bridges": 42, "oxygens_on_one_Si": 12, "O_O_bonds": 0}, "structure_from_the_learned_potentials": {"cell_angstrom": [10.5, 10.5, 29.0], "elements": "Si O Si Si Si O O O O Si O O Si O O O O O Si O O Si O O Si Si O Si O Si O O O O Si O O Si O Si O O O Si Si O Si Si Si O Si O O O Si O O O O O O O O Si O O O O O Si O O O Hf Hf Hf Hf Hf Hf O Hf O Hf O O O O O Hf Hf O O O O Hf O O O Hf O O O O O Hf O O O O Hf Hf Hf Hf O O O O O O O O Hf O Hf O O O Hf O O O O Hf O O O O Hf O Hf O O Hf O Th O O Gd O O O O O Th O Gd Gd O O Gd Gd O O O Gd", "tags": "111101100011101111100011001001100010010001111001001111000110010000110111121221211111212122211222211112121211212212112211112112211122112222221222111111111111111111111", "positions_angstrom": [[9.331, 9.881, 10.678], [0.343, 10.093, 11.271], [6.965, 8.494, 11.765], [2.224, 7.189, 9.312], [8.864, 7.868, 6.176], [7.548, 1.948, 15.254], [1.411, 5.975, 9.918], [5.533, 2.681, 6.513], [7.373, 4.471, 5.873], [2.384, 2.802, 8.729], [0.881, 8.201, 12.849], [9.097, 3.946, 10.304], [4.408, 4.601, 11.486], [10.433, 10.126, 8.404], [4.56, 10.162, 10.286], [8.831, 0.682, 9.769], [9.319, 8.388, 9.945], [3.483, 1.864, 9.488], [8.082, 7.586, 9.26], [9.747, 3.645, 5.225], [7.304, 3.575, 8.318], [9.928, 2.061, 5.605], [7.384, 7.2, 12.678], [2.924, 9.947, 12.363], [4.35, 5.27, 8.633], [6.373, 3.944, 7.024], [2.28, 8.34, 10.491], [0.784, 9.171, 7.392], [3.167, 4.187, 8.514], [3.431, 6.197, 13.703], [9.975, 5.798, 12.216], [6.188, 0.344, 5.495], [8.029, 0.079, 7.34], [1.421, 7.861, 8.078], [0.462, 6.644, 13.163], [2.064, 2.247, 7.266], [4.922, 0.519, 7.847], [6.164, 2.138, 11.855], [10.311, 8.581, 6.255], [8.949, 4.845, 6.006], [3.718, 6.763, 8.713], [4.415, 5.955, 12.414], [8.139, 9.668, 11.817], [8.559, 4.491, 8.9], [4.811, 0.992, 9.409], [1.906, 10.106, 6.709], [2.13, 1.106, 6.132], [8.045, 3.041, 14.194], [5.07, 1.144, 6.347], [5.334, 5.141, 7.365], [4.487, 10.155, 11.898], [5.533, 8.996, 12.342], [6.05, 1.758, 10.243], [8.017, 5.968, 9.508], [7.746, 10.481, 5.734], [3.649, 1.097, 5.549], [9.071, 6.394, 5.501], [5.106, 5.024, 10.054], [5.67, 3.689, 12.038], [9.815, 1.931, 7.234], [0.899, 1.515, 5.134], [1.949, 9.995, 15.641], [9.45, 4.824, 7.563], [9.256, 0.728, 8.173], [8.181, 7.773, 7.661], [7.981, 8.925, 5.294], [5.15, 1.036, 12.541], [7.629, 2.382, 12.634], [8.751, 1.072, 5.017], [1.622, 9.156, 11.711], [6.817, 8.083, 10.167], [1.052, 2.872, 9.562], [1.878, 3.739, 16.787], [7.027, 9.076, 23.554], [5.126, 7.489, 18.651], [8.777, 6.492, 22.455], [5.275, 1.24, 22.452], [3.695, 4.572, 19.938], [5.275, 6.489, 22.456], [5.508, 6.106, 20.136], [7.022, 4.566, 19.985], [8.86, 8.974, 19.937], [8.754, 2.17, 18.803], [1.831, 8.935, 20.059], [1.774, 10.371, 23.923], [8.794, 3.556, 20.3], [0.03, 5.083, 21.976], [1.579, 6.22, 20.37], [0.026, 9.078, 23.555], [1.775, 6.49, 22.459], [0.022, 10.332, 21.97], [1.717, 0.967, 20.317], [4.207, 3.729, 17.994], [3.524, 10.328, 21.968], [0.026, 3.826, 23.556], [7.027, 2.353, 22.164], [1.773, 2.677, 23.98], [5.309, 3.532, 20.344], [7.036, 9.911, 19.853], [5.223, 0.658, 16.736], [8.646, 6.074, 20.113], [8.777, 7.927, 23.982], [0.008, 1.03, 18.309], [5.275, 10.368, 23.925], [5.331, 1.951, 18.246], [0.027, 7.609, 22.164], [1.832, 3.679, 19.751], [7.046, 3.274, 18.365], [8.774, 10.369, 23.929], [3.471, 10.177, 19.816], [8.777, 1.241, 22.454], [3.526, 9.076, 23.553], [0.102, 10.084, 19.814], [1.776, 7.93, 23.983], [5.35, 0.903, 20.052], [3.312, 1.198, 18.4], [7.028, 10.326, 21.969], [3.525, 7.602, 22.167], [5.171, 8.928, 20.15], [0.127, 6.098, 18.292], [1.949, 6.676, 16.612], [3.474, 5.223, 16.688], [0.025, 2.36, 22.162], [1.637, 2.318, 18.303], [3.546, 8.725, 18.109], [7.027, 7.603, 22.165], [8.773, 5.118, 23.926], [1.766, 7.378, 18.666], [7.375, 0.689, 18.245], [8.803, 0.926, 20.37], [5.276, 2.676, 23.979], [3.522, 5.076, 21.973], [10.436, 4.867, 19.872], [10.311, 6.687, 14.654], [7.023, 5.077, 21.971], [3.525, 2.353, 22.165], [5.274, 5.118, 23.929], [3.524, 3.825, 23.556], [8.777, 2.677, 23.982], [1.773, 1.242, 22.451], [3.449, 6.125, 18.654], [5.276, 7.928, 23.979], [7.026, 3.824, 23.554], [1.776, 5.12, 23.935], [10.386, 4.815, 16.129], [6.842, 8.454, 18.275], [5.272, 6.491, 16.819], [3.899, 9.312, 15.816], [8.704, 8.665, 16.063], [8.406, 5.904, 16.685], [0.293, 8.726, 18.044], [9.628, 3.37, 14.545], [3.812, 5.03, 14.784], [7.089, 6.941, 15.177], [10.164, 3.537, 18.157], [8.87, 7.547, 18.226], [0.484, 8.592, 15.759], [3.564, 7.635, 14.372], [3.023, 3.874, 11.502], [7.226, 10.473, 16.083], [0.935, 4.328, 11.066], [7.477, 4.61, 14.047], [1.871, 5.816, 13.202], [6.085, 8.849, 15.226], [7.874, 5.124, 11.881]]}, "structure_after_r2SCAN": {"cell_angstrom": [10.5, 10.5, 29.0], "elements": "Si O Si Si Si O O O O Si O O Si O O O O O Si O O Si O O Si Si O Si O Si O O O O Si O O Si O Si O O O Si Si O Si Si Si O Si O O O Si O O O O O O O O Si O O O O O Si O O O Hf Hf Hf Hf Hf Hf O Hf O Hf O O O O O Hf Hf O O O O Hf O O O Hf O O O O O Hf O O O O Hf Hf Hf Hf O O O O O O O O Hf O Hf O O O Hf O O O O Hf O O O O Hf O Hf O O Hf O Th O O Gd O O O O O Th O Gd Gd O O Gd Gd O O O Gd", "tags": "111101100011101111100011001001100010010001111001001111000110010000110111121221211111212122211222211112121211212212112211112112211122112222221222111111111111111111111", "positions_angstrom": [[9.277, 9.85, 10.687], [0.281, 10.058, 11.317], [6.898, 8.416, 11.74], [2.193, 7.132, 9.301], [8.864, 7.868, 6.176], [7.872, 1.685, 15.032], [1.381, 5.897, 9.861], [5.533, 2.681, 6.513], [7.373, 4.471, 5.873], [2.384, 2.802, 8.729], [0.769, 8.168, 12.907], [9.065, 3.889, 10.268], [4.378, 4.586, 11.448], [10.433, 10.126, 8.404], [4.44, 10.094, 10.266], [8.808, 0.653, 9.777], [9.293, 8.369, 9.947], [3.431, 1.823, 9.491], [8.064, 7.57, 9.244], [9.747, 3.645, 5.225], [7.304, 3.575, 8.318], [9.928, 2.061, 5.605], [7.261, 7.088, 12.617], [2.851, 9.851, 12.403], [4.35, 5.27, 8.633], [6.373, 3.944, 7.024], [2.196, 8.237, 10.541], [0.784, 9.171, 7.392], [3.167, 4.187, 8.514], [3.264, 6.05, 13.586], [9.825, 5.846, 12.152], [6.188, 0.344, 5.495], [8.029, 0.079, 7.34], [1.421, 7.861, 8.078], [0.359, 6.575, 13.122], [2.064, 2.247, 7.266], [4.922, 0.519, 7.847], [6.042, 2.063, 11.777], [10.311, 8.581, 6.255], [8.949, 4.845, 6.006], [3.718, 6.763, 8.713], [4.325, 5.987, 12.327], [8.092, 9.578, 11.841], [8.562, 4.477, 8.873], [4.728, 0.926, 9.392], [1.906, 10.106, 6.709], [2.13, 1.106, 6.132], [8.145, 2.791, 13.895], [5.07, 1.144, 6.347], [5.334, 5.141, 7.365], [4.393, 10.091, 11.875], [5.489, 8.979, 12.334], [5.974, 1.675, 10.19], [8.017, 5.951, 9.477], [7.746, 10.481, 5.734], [3.649, 1.097, 5.549], [9.071, 6.394, 5.501], [5.134, 5.013, 10.043], [5.609, 3.625, 12.006], [9.815, 1.931, 7.234], [0.899, 1.515, 5.134], [1.722, 10.21, 15.938], [9.45, 4.824, 7.563], [9.256, 0.728, 8.173], [8.181, 7.773, 7.661], [7.981, 8.925, 5.294], [5.013, 0.997, 12.496], [7.54, 2.16, 12.444], [8.751, 1.072, 5.017], [1.537, 9.084, 11.728], [6.777, 8.062, 10.132], [1.021, 2.846, 9.518], [1.947, 2.836, 16.176], [7.041, 8.052, 23.144], [5.127, 6.584, 18.271], [8.791, 5.468, 22.045], [5.288, 0.216, 22.043], [3.572, 3.622, 19.5], [5.289, 5.466, 22.046], [5.565, 5.196, 19.742], [7.034, 3.666, 19.599], [8.862, 8.119, 19.632], [8.768, 1.263, 18.353], [1.83, 7.923, 19.665], [1.788, 9.347, 23.514], [8.857, 2.621, 19.838], [0.044, 4.06, 21.566], [1.723, 5.125, 19.971], [0.04, 8.055, 23.145], [1.789, 5.466, 22.05], [0.036, 9.309, 21.561], [1.723, -0.089, 19.972], [4.18, 2.846, 17.604], [3.537, 9.304, 21.559], [0.04, 2.803, 23.147], [7.04, 1.33, 21.755], [1.787, 1.653, 23.57], [5.268, 2.613, 19.876], [7.028, 9.016, 19.437], [5.186, 0.35, 16.24], [8.666, 5.109, 19.797], [8.791, 6.904, 23.572], [-0.048, 0.066, 17.892], [5.289, 9.345, 23.516], [5.336, 1.194, 18.047], [0.04, 6.585, 21.755], [1.834, 2.611, 19.136], [7.065, 2.419, 17.997], [8.787, 9.346, 23.52], [3.454, 9.228, 19.462], [8.791, 0.217, 22.045], [3.54, 8.053, 23.143], [0.125, 9.172, 19.437], [1.789, 6.906, 23.574], [5.376, -0.035, 19.769], [3.39, 0.26, 18.099], [7.041, 9.303, 21.559], [3.539, 6.579, 21.758], [5.176, 8.008, 19.731], [0.163, 5.154, 18.042], [1.93, 5.559, 16.332], [3.543, 4.34, 16.297], [0.039, 1.337, 21.752], [1.667, 1.253, 17.429], [3.533, 7.859, 17.705], [7.04, 6.579, 21.756], [8.786, 4.095, 23.517], [1.791, 6.403, 18.279], [7.268, -0.159, 17.838], [8.785, 0.03, 19.946], [5.29, 1.653, 23.569], [3.536, 4.052, 21.563], [10.561, 3.752, 19.459], [10.373, 6.481, 14.659], [7.037, 4.053, 21.561], [3.538, 1.33, 21.756], [5.287, 4.094, 23.519], [3.538, 2.801, 23.147], [8.791, 1.654, 23.572], [1.787, 0.218, 22.041], [3.499, 5.234, 18.265], [5.29, 6.904, 23.57], [7.04, 2.801, 23.145], [1.789, 4.096, 23.526], [10.528, 4.246, 15.772], [6.877, 7.489, 17.92], [5.348, 5.574, 16.485], [3.752, 9.168, 15.717], [8.588, 8.42, 15.685], [8.534, 5.285, 16.313], [0.317, 7.814, 17.665], [9.749, 3.156, 13.882], [3.689, 4.707, 14.395], [7.05, 6.501, 15.079], [10.196, 2.598, 17.615], [8.913, 6.596, 18.074], [0.246, 8.56, 15.577], [3.178, 7.424, 14.411], [3.002, 3.852, 11.41], [7.125, 10.122, 15.517], [0.848, 4.246, 11.086], [7.478, 4.327, 13.899], [1.737, 5.705, 12.983], [5.837, 8.33, 15.212], [7.778, 5.024, 11.754]]}, "run_times": ["melt and quench of 2 cells with the learned potential PET-MAD, 64 runs (165 atoms): 2,091 to 6,829 s each on 4 vCPUs (AMD EPYC, Intel Xeon).", "r²SCAN relaxation in VASP, 128 runs (165 atoms): 1,042 to 4,880 s each on 16 vCPUs (AMD EPYC, Intel Xeon).", "HSE06 single point in VASP, 4 runs (165 atoms): 1,781 to 2,546 s each on 16 vCPUs (AMD EPYC)."]}